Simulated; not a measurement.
{"formula": "PtIrO4", "space_group": "I4_1md", "property": "band gap", "method": {"name": "HSE06, without phonons or spin–orbit coupling", "program": "dft", "known_error": "We have no test on such magnets, and in our tests on 44 magnetic insulators of 3d metals HSE06 missed the measured gap by 0.7 eV on average."}, "notes": ["Whether the gap is direct is judged in the zone of the magnetic cell, which is twice as large as the crystal's primitive cell and folds its bands.", "In our tests on eight semiconductors of Ru or Ir, HSE06's gaps were 0.3 eV wider than measured on average, and r²SCAN's were the nearer in six.", "HSE06 with spin–orbit coupling isn't set up here for magnets.", "Spin–orbit coupling, which is left out, may change this gap.", "An atomic sphere holds only a third to three quarters of a 4d or 5d ion's spin.", "The remaining notes are on the crystal's structure and ground state.", "r²SCAN can choose the wrong magnetic order, or give one to a crystal that really has none."], "caution": "Some of these results are doubtful; see the notes after them.", "values": {"band_gap_eV": 1.16, "gap_type": "indirect", "least_direct_gap_eV": 1.23, "band_gap_with_spin_orbit_eV": null, "sizes_of_the_largest_moments_within_atomic_spheres_μB": {"Ir": 0.42, "O": 0.13}}, "structure": {"cell": {"a": 6.391, "c": 6.325}, "sites": [["Pt", "4a", 0, 0, 0], ["Ir", "4a", 0, 0, 0.4964], ["O", "8b", 0, 0.3052, 0.4996], ["O", "8b", 0, 0.3102, 0.9977]], "relaxed_in": "r²SCAN", "starting_structure": "a calculated one from the Alexandria database"}, "ground_state": {"method": "r²SCAN", "program": "dft", "energy_above_hull_meV_per_atom": 23, "band_gap_eV": 0.09, "band_gap_with_spin_orbit_eV": 0.0, "magnetic_order": "antiferromagnetic"}, "notes_on_the_results": {"notes": ["HSE06 can hold up moments and open a false gap in a compound of a 4d or 5d metal that is really a metal, as many ruthenates and molybdates are.", "The remaining notes are on the crystal's structure and ground state.", "The moments vanish in a run with spin–orbit coupling, so the magnetic order that is given may exist only without it."]}, "run_times": {"this_property": ["HSE06 single point with band energies, 3 runs (24 atoms, 30 k-points, spin-polarised): from 77 s to 2.0 min (both of those: bands at 9 k-points) on 16 vCPUs (AMD EPYC), summing to 4.6 min."]}}